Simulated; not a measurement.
{"formula": "Cd2SiO4", "space_group": "Fddd", "property": "the elastic constants, and the bulk, shear and Young's moduli", "method": {"name": "small strains, starting from the crystal as relaxed in r²SCAN+rVV10", "program": "our DFT code", "run_in": "r²SCAN+rVV10", "as_run": ["Our DFT code strained the relaxed crystal, in r²SCAN+rVV10."], "by_quantity": ["bulk modulus: r²SCAN+rVV10, Hill's mean"], "in_general": "The cell is strained slightly along each independent direction, its atoms are relaxed, and the elastic constants are read from the stresses, in the ground state's own method and magnetic order. The moduli are Hill's means for a dense polycrystal at 0 K. They say how a perfect crystal gives at first, and nothing of when it yields or breaks. Our DFT code, VASP or ABINIT gives the forces and stresses, and our own scripts fit the constants to them. Outside our DFT code they also relax the atoms, and they correct VASP's stress for its cutoff."}, "notes": ["Our DFT code strained the relaxed crystal, in r²SCAN+rVV10."], "values": {"bulk_modulus_in_GPa": 135, "shear_modulus_in_GPa": 46, "Young's_modulus_in_GPa": 124}, "structure": {"origin_choice": 2, "cell": {"a": 5.988, "b": 9.745, "c": 11.862}, "sites": [["Cd", "16f", 0.125, 0.4418, 0.125], ["Si", "8a", 0.125, 0.125, 0.125], ["O", "32h", 0.0309, 0.2702, 0.4488]], "relaxed_in": "r²SCAN+rVV10", "starting_structure": "a calculated one from the Materials Project"}, "notes_on_the_results": {"notes": ["Elastic constants in GPa (atoms relaxed under strains of about 1%, x along a and y in the plane of a and b): C₁₁ = 207, C₁₂ = 75.7, C₁₃ = 140, C₂₂ = 172, C₂₃ = 84.6, C₃₃ = 298, C₄₄ = 23.5, C₅₅ = 57.3, C₆₆ = 43.2.", "A polycrystal, by Hill's mean: bulk modulus 135 GPa, shear modulus 46.1 GPa, Young's modulus 124 GPa, Poisson's ratio 0.35."]}, "run_times": {"this_calculation": ["Our DFT code, r²SCAN+rVV10 relaxation in a fixed cell for the elastic constants, 7 runs (14 atoms, 5×5×5 k-mesh): from 4 s (1 step) to 14 s (5 steps) on 16 vCPUs, summing to 61 s."]}}